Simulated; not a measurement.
{"formula": "GeTe", "space_group": "R3m", "property": "a dopant's or impurity's charge states, levels and formation energy", "of": {"defect": "Bi on Ge's site"}, "series": ["Guests on Ge's site in GeTe (R3m)", "Bi on Ge's site in different crystals"], "results": {"r²SCAN+rVV10": {"method": {"name": "r²SCAN+rVV10 supercell at one k-point, searched from several starting structures in PBEsol, corrected for its size, and set against HSE06's band edges, with the energies of the states that are stable or nearly so from a larger supercell of 100 atoms at four k-points", "program": "VASP 6.6.1 for the supercells and the alignment of the band edges, and our DFT code for the host's permittivities, gap in HSE06 and competing phases, with our own scripts for the search, the relaxations and the size correction", "known_error": "As it's run here, 16 levels of single donors were 0.12 eV from measured ones on average, or 39% of their mean depth. It gave no value for 4 more, which may be the harder ones. For impurities of all sorts it missed our pass mark in Ge, since it lacked over a fifth of the levels and it often mistook the change from one guest to another: 29 levels were 24% of the gap off on average, and mostly too high. The tests of the method as it's run here weren't blind: the calculation, and our rules for which values count, were refined after results on those cases had been seen, though nothing was fitted to them. With earlier builds and no larger supercell, a blind test missed our pass mark on 20 donors, whose depths were 0.15 eV from measured ones on average (75% of the mean depth). Formation energies were checked only for 8 interstitial 3d metals in Si, and were 0.43 eV (16%) from measured ones on average, and mostly too low.", "formation_energies": "They are VASP's, all lowered by 0.02 eV, which is our DFT code's difference from it on single points at a charge of +1, each with its own elements. That is because VASP's PAW files here are lighter."}, "values": {"host_band_gap_in_HSE06_eV": 0.72, "stable_charges": [1, 0], "further_charges_may_be_stable": true, "transition_levels": [{"charges": "+1/0", "rests_on": "a hydrogen-like model with r²SCAN's band mass", "above_valence_band_eV": 0.72, "below_conduction_band_eV": 0.0, "kind": "shallow donor"}], "formation_energy_with_fermi_level_at_valence_band_top_eV": {"+1": 0.48, "0": 1.2}, "formation_energy_with_fermi_level_in_mid_gap_eV": 0.84, "growth_for_these_energies": {"favours_the_defect": "most", "chemical_potentials_from_elements_at_0_K_eV": {"Bi": -0.68, "Ge": 0.0}, "in_equilibrium_with": ["elemental Ge", "solid BiGeTe₃ (structure by analogy)"]}}, "bader_charges": {"method": "Bader's partition of r²SCAN+rVV10's density in our DFT code, on VASP's structures and spins, in units of e. They are usually much smaller than formal charges.", "by_the_cell's_charge": {"+1": {"guest": 0.69, "atom_that_it_replaces": 0.39, "nearest_neighbours": [{"element": "Te", "count": 6, "mean_charge": -0.39, "in_the_perfect_crystal": -0.39}]}}}, "second_code": {"method": "Our DFT code repeated the stable states in r²SCAN+rVV10 as single points on VASP's structures and spins, with its own PAW files and its own energies of the elements. It then searched each for a lower electronic state, with the spin free and the atoms held. The structures, the band edges, any change in a larger supercell and any hydrogen-like estimate are taken from the first calculation, so those aren't checked.", "formation_energy_from_the_elements_in_mid_gap": {"VASP_eV": 0.18, "dft_eV": 0.15, "difference_as_percent": -13.0}, "search_by_charge": {"+1": "It found no state more than 0.05 eV lower."}}}, "HSE06": {"method": {"name": "HSE06 supercell at one k-point, with the atoms relaxed from where r²SCAN+rVV10 left them after a search in PBEsol, and corrected for its size, with r²SCAN+rVV10's changes of energy in a larger supercell of 100 atoms at four k-points", "program": "Our DFT code, after the semilocal runs in VASP 6.6.1, with our own scripts for the search, the relaxations and the size correction", "known_error": "As it's run here, 19 levels of single donors were 0.10 eV from measured ones on average, or 32% of their mean depth. It gave no value for 1 more, which may be the harder ones. For impurities of all sorts it missed our pass mark in Ge, since it lacked over a fifth of the levels and it often mistook the change from one guest to another: 30 levels were 24% of the gap off on average, and mostly too high. The tests of the method as it's run here weren't blind: the calculation, and our rules for which values count, were refined after results on those cases had been seen, though nothing was fitted to them. With an earlier build of VASP, no larger supercell and the atoms held, a blind test missed our pass mark on 20 donors, whose depths were 0.13 eV from measured ones on average (59% of the mean depth)."}, "values": {"host_band_gap_eV": 0.72, "stable_charges": [1, 0], "further_charges_may_be_stable": true, "transition_levels": [{"charges": "+1/0", "rests_on": "a hydrogen-like model with r²SCAN's band mass", "above_valence_band_eV": 0.72, "below_conduction_band_eV": 0.0, "kind": "shallow donor"}]}}, "DD-RSH-CAM": {"method": {"name": "DD-RSH-CAM supercell at one k-point, with the atoms relaxed from where r²SCAN+rVV10 left them after a search in PBEsol, and corrected for its size, with r²SCAN+rVV10's changes of energy in a larger supercell of 100 atoms at four k-points", "program": "Our DFT code, after the semilocal runs in VASP 6.6.1, with our own scripts for the search, the relaxations and the size correction", "known_error": "As it's run here, 20 levels of single donors were 0.15 eV from measured ones on average, or 50% of their mean depth, and mostly too deep. For impurities of all sorts it missed our pass mark in Ge, since it lacked over a fifth of the levels and it often mistook the change from one guest to another: 30 levels were 23% of the gap off on average, and mostly too high. The tests of the method as it's run here weren't blind: the calculation, and our rules for which values count, were refined after results on those cases had been seen, though nothing was fitted to them. With an earlier build of VASP, no larger supercell and the atoms held, a blind test missed our pass mark on 17 donors, whose depths were 0.19 eV from measured ones on average (79% of the mean depth)."}, "values": {"host_band_gap_eV": 0.54, "stable_charges": [1, 0], "further_charges_may_be_stable": true, "transition_levels": [{"charges": "+1/0", "rests_on": "a hydrogen-like model with r²SCAN's band mass", "above_valence_band_eV": 0.54, "below_conduction_band_eV": 0.0, "kind": "shallow donor"}]}}}, "agreement": "The functionals r²SCAN+rVV10, HSE06 and DD-RSH-CAM agree that this defect can turn positive (a donor level), and that it is stable at a charge of +1 and 0. A level counts here however deep it is, and needn't dope the crystal. Further charges may be stable in each. The one level that can be compared is (+1/0): r²SCAN+rVV10, HSE06 and DD-RSH-CAM make it shallow by the same hydrogen-like model, and differ by under 1% of the gap. These results aren't independent: the hybrids start from r²SCAN+rVV10's structures and spins, or from each other's, and try no other charge, and r²SCAN+rVV10 takes HSE06's band edges.", "formation_energy_from_the_elements_in_mid_gap": {"about": "The guest comes from its element at 0 K, and any atom that it replaces returns to its own, so no compound limits their chemical potentials. The Fermi level is in the middle of HSE06's gap, and each method has its own lowest charge there. The elements have r²SCAN's structures and magnetic orders in each method, but for weak moments and moves worth under 0.05 eV, and any change that r²SCAN found in a larger supercell is added in each. Unless it's noted otherwise, the r²SCAN and rev-vdW-DF2 values are VASP's, shifted by our DFT code's difference from it on single points in r²SCAN. The HSE06 value comes from the same code and supercells as its levels, with no dispersion forces. The rev-vdW-DF2 value comes from single points in VASP on r²SCAN's structures and spins, at each charge within 0.5 eV of the lowest in r²SCAN. HSE06's and rev-vdW-DF2's formation energies haven't been checked against measurements.", "r²SCAN+rVV10": {"program": "VASP, shifted towards our DFT code", "charge": 1, "energy_eV": 0.15}, "HSE06": {"program": "our DFT code", "charge": 1, "energy_eV": 0.24, "by_charge_with_fermi_level_at_valence_band_top_eV": {"+1": -0.12}}, "rev-vdW-DF2": {"program": "VASP, shifted towards our DFT code", "charge": 1, "energy_eV": 0.41}, "agreement": {"on_the_sign": "they agree", "spread_eV": 0.26, "spread_as_percent_of_the_mean_size": 98}}, "explaining_quantities": {"about": "These are for the first supercell, and the charges that came out stable, except those whose energy is only an estimate. Each functional relaxes from the last one's structure, and stops once it's predicted to gain under 8 meV more (16 in r²SCAN, after its first step), so distances may be a few hundredths of an Å off its own minimum, or still the last one's. One k-point can split bonds that should be equal, by as much as 6% for a soft centre in a narrow gap, and so a splitting of that size doesn't show a real distortion. A guest's move off its site may be false too. Orbitals are Kohn–Sham ones at the supercell's one k-point, which misses the band edges, and count from that functional's own valence-band top with no correction for the cell's charge, so they aren't transition levels. The nearest atoms needn't all be bonded.", "host_band_edges_on_r²SCAN+rVV10's_structure_with_the_mean_potentials_aligned": {"r²SCAN+rVV10": {"valence_band_top_eV": 0.0, "conduction_band_bottom_eV": 0.52}, "HSE06": {"valence_band_top_eV": -0.11, "conduction_band_bottom_eV": 0.61}}, "host_static_permittivity_in_r²SCAN_principal_values": [39.2, 105.8, 105.8], "r²SCAN+rVV10": {"moments_and_shares": "within VASP's atomic spheres", "nearest_atoms_of_the_replaced_atom_Å": {"Te": [2.8, 2.86, 2.86, 3.17, 3.18, 3.23]}, "by_charge": {"+1": {"no_atom_moved_in_this_functional": true, "nearest_atoms_Å": {"Te": [2.96, 3.02, 3.03, 3.25, 3.25, 3.25]}, "guest_off_its_site_Å": 0.05, "largest_move_of_a_host_atom_Å": 0.15, "the_cell's_moment_μB": 0, "highest_filled_orbital": {"eV": -0.43, "percent_on_the_guest": 2}, "lowest_empty_orbital": {"eV": 0.75, "percent_on_the_guest": 19}}}}, "HSE06": {"moments_and_shares": "Hirshfeld's and Voronoi's, in our DFT code", "nearest_atoms_of_the_replaced_atom_Å": {"Te": [2.8, 2.86, 2.86, 3.18, 3.18, 3.23]}, "by_charge": {"+1": {"nearest_atoms_Å": {"Te": [2.96, 3.02, 3.02, 3.23, 3.23, 3.24]}, "guest_off_its_site_Å": 0.05, "largest_move_of_a_host_atom_Å": 0.15, "the_cell's_moment_μB": 0, "highest_filled_orbital": {"eV": -0.5, "percent_on_the_guest": 1}, "lowest_empty_orbital": {"eV": 1.0, "percent_on_the_guest": 12}}}}, "DD-RSH-CAM": {"moments_and_shares": "Hirshfeld's and Voronoi's, in our DFT code", "nearest_atoms_of_the_replaced_atom_Å": {"Te": [2.81, 2.87, 2.87, 3.17, 3.17, 3.22]}, "by_charge": {"+1": {"no_atom_moved_in_this_functional": true, "nearest_atoms_Å": {"Te": [2.98, 3.03, 3.03, 3.24, 3.24, 3.24]}, "guest_off_its_site_Å": 0.05, "largest_move_of_a_host_atom_Å": 0.15, "the_cell's_moment_μB": 0, "highest_filled_orbital": {"eV": -0.48, "percent_on_the_guest": 2}, "lowest_empty_orbital": {"eV": 0.77, "percent_on_the_guest": 13}}}}}, "structure": {"host": {"relaxed_in": "r²SCAN+rVV10", "relaxed_by": "our DFT code", "cell": {"a": 4.171, "c": 10.808}, "sites": [["Ge", "3a", 0, 0, 0], ["Te", "3a", 0, 0, 0.4678]], "starting_structure": "a calculated one from the Materials Project"}, "defect_in_r²SCAN+rVV10": {"supercell_vectors_Å": [[0.0, 0.0, -10.808], [10.428, 6.021, -3.603], [0.0, -12.042, -3.603]], "the_16_nearest_atoms_from_the_guest_by_charge_Å": {"+1": [["Te", -2.15, -1.24, 1.62], ["Te", 0.03, 2.54, 1.64], ["Te", 2.21, -1.25, 1.64], ["Te", 2.15, 1.24, -2.1], ["Te", 0.02, -2.46, -2.13], ["Te", -2.12, 1.25, -2.13], ["Ge", -2.11, 3.61, 0.05], ["Ge", 2.08, 3.62, 0.05], ["Ge", 4.19, -0.01, 0.05], ["Ge", 2.08, -3.64, 0.04], ["Ge", -4.21, -0.01, 0.05], ["Ge", -2.11, -3.64, 0.05], ["Ge", 2.07, -1.21, -3.6], ["Ge", -0.01, 2.4, -3.6], ["Ge", -2.11, -1.21, -3.6], ["Ge", 2.08, 1.2, 3.67]]}}}, "notes": {"on all the methods": ["Charges from +3 to −1 were calculated, in a supercell of 50 atoms whose images lie 10.8 Å apart. There, at one mean-value k-point, away from Γ, VASP relaxed 39 defect structures with PBEsol, and then, with r²SCAN+rVV10, the best at each charge that the defect held. A relaxation stops, often at its first step in the second functional, once it is predicted to gain under 4 meV more in the first or 8 meV in the second (16 after its first step), and that gain is counted. One that runs out of steps may have up to 50 meV left. The size correction (after Kumagai and Oba) uses a static permittivity of 39 to 106 by axis. Of the structures in PBEsol, 12 began from random distortions, at charges of +1, 0 and −1. Where PBEsol left other forms near the best there, the lowest few were relaxed in r²SCAN+rVV10 too. That stage found no clearly lower state that is counted.", "Spin–orbit coupling is left out, and could move a level in the 6p shell of Bi by half an eV or more, though hardly one in its 6s shell. At a charge of −1 the extra electrons spread widely from each of the search's usual starting structures that settled in PBEsol, whose conduction band lies too low. So four distorted starting structures were relaxed again at a k-point where that band lies 0.08 eV higher. The lowest structure that kept those electrons localised gave no such state back at the usual k-point, with its atoms held. A DX centre isn't ruled out.", "Only the nearest neighbours are listed, so longer bonds may be left out.", "Every value leaves out spin–orbit coupling, which in r²SCAN+rVV10 narrows the host's gap by 0.10 eV (20%).", "The host was relaxed with its symmetry kept. On a coarser k-mesh that both codes took, VASP's gap with the supercell's PAW files differs from our DFT code's in HSE06 by −0.020 eV (−2.7%), and in DD-RSH-CAM by +0.030 eV (+5.5%).", "DD-RSH-CAM's share of exact exchange comes from the electronic permittivity in r²SCAN, and wasn't made self-consistent. Fitted to the screening in the random-phase approximation on r²SCAN's bands, its inverse range is 1.21 Å⁻¹.", "The search can still miss a lower structure. In 91 settled defects of a random sample, twelve further random starting structures at each charge that they held lowered the least energy at some Fermi level by over 0.1 eV in 11, in r²SCAN's first supercell. The median of those falls was 0.4 eV (17% of the gap), and the largest 1.9 eV. Counting unstable charges too, 27 of 424 states fell by over 0.1 eV. This record's values include no such further random structures.", "To scale any error here, 0.1 eV is 14% of this crystal's gap in HSE06. The tests and other runs of ours that the methods' notes cite mostly used earlier builds of the programs."], "on r²SCAN+rVV10": ["Aligned by the mean electrostatic potential, HSE06's valence-band top lies 0.11 eV below r²SCAN+rVV10's, and its conduction-band bottom 0.09 eV above r²SCAN+rVV10's, whose gap is 0.52 eV with the supercell's settings. Unless it is said below, a deep level stays put while those edges move, so its depth changes by that edge's shift.", "With r²SCAN+rVV10, VASP also relaxed the states that are stable or nearly so in a larger supercell, of 100 atoms whose images lie 14.0 Å apart, and corrected them likewise. That changed their energies by +0.04 eV at +1, +0.12 eV at 0 and +0.19 eV at −1. In that cell they and the perfect crystal were last relaxed with four k-points in place of one, which by itself changed their energies by up to 0.01 eV, except that a state with a trapped or a widely spread carrier kept one, and takes that change from a state without it. One k-point had distorted the perfect crystal there, by 0.06 Å (root mean square), which the four undid. The first supercell keeps such a distortion, of 0.04 Å in r²SCAN+rVV10, so its structures are less sure. The results include those changes, while the structures are the first cell's. Any other charge takes the change of the nearest one that was repeated. Counting from the valence-band top, the first cell alone gave (+1/0) shallow, under 0.01 eV from the conduction-band bottom by a hydrogen-like model.", "The level (+1/0) is shallow: no deeper state of its electron was found by a search that began in PBEsol, and a hydrogen-like model with a calculated band mass of 0.19 free-electron masses binds it by under 0.01 eV.", "At a charge of +1, it has 6 Te at 2.96 to 3.25 Å, where Ge had 6 Te at 2.81 to 3.23 Å.", "With the Fermi level at the valence-band top, the formation energy is 2.16 eV at a charge of −1. By these runs that charge is never stable, and in a larger cell the defect may not keep it.", "The chemical potentials rest on energies at 0 K in r²SCAN+rVV10, by our DFT code, of the elements, the host and any competing phases, each relaxed within its symmetry and searched for lower magnetic states in small cells. Those phases were picked from lists of known and predicted crystals by earlier calculations and learned potentials' estimates, so one may have been missed. Unmeasured cells that seem to be only the host with a little of the guest weren't counted.", "The potentials depend on a compound of which our lists have no measured structure. If it isn't really so stable, the defect would usually cost less."], "on HSE06": ["Our DFT code then relaxed the perfect cell and three of the defect's structures in HSE06, on the same lattice but without dispersion forces. The perfect cell's atoms moved by up to 0.01 Å, which gained 0.01 eV, and the defect's structures were given the same moves beforehand. The valence-band top and the gap of 0.72 eV are HSE06's by our DFT code for the crystal's own cell, whose atoms were relaxed likewise, but on a k-mesh and with its symmetry kept. That hardly changed the gap.", "At each structure's end our DFT code searched for a lower electronic state, with the net spin free. The atoms were held in that search, so it can miss a state that is lower only once they have moved. For the states that count it found none more than 0.03 eV lower.", "With r²SCAN+rVV10, VASP also relaxed the states that are stable or nearly so in a larger supercell, of 100 atoms whose images lie 14.0 Å apart, and corrected them likewise. That changed their energies by +0.04 eV at +1, +0.12 eV at 0 and +0.19 eV at −1. In that cell they and the perfect crystal were last relaxed with four k-points in place of one, which by itself changed their energies by up to 0.01 eV, except that a state with a trapped or a widely spread carrier kept one, and takes that change from a state without it. One k-point had distorted the perfect crystal there, by 0.06 Å (root mean square), which the four undid. The first supercell keeps such a distortion, of 0.04 Å in r²SCAN+rVV10, so its structures are less sure. HSE06 wasn't run in that cell, and its energies at those charges are given the same changes. Any other charge takes the change of the nearest one that was repeated.", "As the Fermi level rises through the gap, the defect's charge goes from +1 to 0. (+1/0) is shallow: no deeper state of its electron was found, and a hydrogen-like model with a calculated band mass of 0.19 free-electron masses binds it by under 0.01 eV. No negative state was found to be stable in the gap (though the crossing (+1/−1) lies only 0.06 eV inside the conduction band).", "Counting from the valence-band top, the study from r²SCAN+rVV10's energies, in the same gap, has (+1/0) shallow, under 0.01 eV from the conduction-band bottom by a hydrogen-like model.", "At a charge of +1, it has 6 Te at 2.96 to 3.24 Å, where Ge had 6 Te at 2.81 to 3.24 Å.", "The defect's own relaxation in HSE06 gained 0.00 eV at +1, 0.01 eV at 0 and 0.04 eV at −1.", "A shallow level's depth isn't the hybrid's own, since the model takes the mass and permittivity that the study in r²SCAN used."], "on DD-RSH-CAM": ["Our DFT code then relaxed the perfect cell and three of the defect's structures in DD-RSH-CAM, on the same lattice but without dispersion forces. The perfect cell's atoms moved by up to 0.01 Å, which gained 0.01 eV, and the defect's structures were given the same moves beforehand. The valence-band top and the gap of 0.54 eV are DD-RSH-CAM's by our DFT code for the crystal's own cell, whose atoms were relaxed likewise, but on a k-mesh and with its symmetry kept. That narrowed the gap by 0.01 eV. DD-RSH-CAM's share of exact exchange falls from 100% at short range to 3% at long range, which is the inverse of the crystal's electronic permittivity, and is half way between at 0.4 Å.", "At each structure's end our DFT code searched for a lower electronic state, with the net spin free. The atoms were held in that search, so it can miss a state that is lower only once they have moved. For the states that count it found none more than 0.03 eV lower.", "With r²SCAN+rVV10, VASP also relaxed the states that are stable or nearly so in a larger supercell, of 100 atoms whose images lie 14.0 Å apart, and corrected them likewise. That changed their energies by +0.04 eV at +1, +0.12 eV at 0 and +0.19 eV at −1. In that cell they and the perfect crystal were last relaxed with four k-points in place of one, which by itself changed their energies by up to 0.01 eV, except that a state with a trapped or a widely spread carrier kept one, and takes that change from a state without it. One k-point had distorted the perfect crystal there, by 0.06 Å (root mean square), which the four undid. The first supercell keeps such a distortion, of 0.04 Å in r²SCAN+rVV10, so its structures are less sure. DD-RSH-CAM wasn't run in that cell, and its energies at those charges are given the same changes. Any other charge takes the change of the nearest one that was repeated.", "As the Fermi level rises through the gap, the defect's charge goes from +1 to 0. (+1/0) is shallow: no deeper state of its electron was found, and a hydrogen-like model with a calculated band mass of 0.19 free-electron masses binds it by under 0.01 eV. No negative state was found to be stable in the gap (though the crossing (+1/−1) lies only 0.08 eV inside the conduction band).", "Counting from the valence-band top, the study from r²SCAN+rVV10's energies, in HSE06's gap of 0.7 eV, has (+1/0) shallow, under 0.01 eV from the conduction-band bottom by a hydrogen-like model.", "At a charge of +1, it has 6 Te at 2.98 to 3.24 Å, where Ge had 6 Te at 2.82 to 3.22 Å.", "The defect's own relaxation in DD-RSH-CAM gained 0.00 eV at +1, 0.01 eV at 0 and 0.01 eV at −1.", "A shallow level's depth isn't the hybrid's own, since the model takes the mass and permittivity that the study in r²SCAN used."]}, "run_times": ["HSE06 single point, with a search for lower states, in our DFT code (50 atoms): 167 s on 8 vCPUs (AMD EPYC).", "HSE06 relaxation, with a search for lower states, in our DFT code (50 atoms): 144 s on 8 vCPUs (AMD EPYC).", "HSE06 band edges of the host in our DFT code (2 atoms): 6 s on 16 vCPUs (AMD EPYC).", "HSE06 relaxation of the host's own cell in our DFT code (2 atoms): 12 s on 8 vCPUs (AMD EPYC).", "HSE06 band edges of the host in our DFT code (2 atoms): 37 s on 8 vCPUs (Intel Xeon).", "HSE06 relaxation, with a search for lower states, in our DFT code, 3 runs (50 atoms): 12 to 23 s each on one H200.", "DD-RSH-CAM single point, with a search for lower states, in our DFT code (50 atoms): 220 s on 8 vCPUs (AMD EPYC).", "DD-RSH-CAM relaxation, with a search for lower states, in our DFT code (50 atoms): 124 s on 8 vCPUs (AMD EPYC).", "DD-RSH-CAM band edges of the host in our DFT code (2 atoms): 9 s on 16 vCPUs (AMD EPYC).", "DD-RSH-CAM relaxation of the host's own cell in our DFT code (2 atoms): 9 s on 8 vCPUs (AMD EPYC).", "DD-RSH-CAM band edges of the host in our DFT code (2 atoms): 42 s on 8 vCPUs (Intel Xeon).", "DD-RSH-CAM relaxation, with a search for lower states, in our DFT code, 3 runs (50 atoms): 18 to 23 s each on one H200.", "HSE06 single point of a reference in our DFT code, 2 runs (2 atoms): 16 s each on 8 vCPUs (AMD EPYC).", "r²SCAN+rVV10 single point, with a search for lower states, in our DFT code, 2 runs (50 atoms): 36 to 101 s each on 8 vCPUs (AMD EPYC, Intel Xeon).", "r²SCAN+rVV10 single point of a reference in our DFT code, 2 runs (2 atoms): 5 to 13 s each on 8 vCPUs (Intel Xeon)."]}